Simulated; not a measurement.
{"material": "amorphous SiO₂/largely crystalline HfO₂ with an oxide layer of Sc, at 10.9×10¹⁴ cations/cm²", "family": "thinner and thicker dipole layers between amorphous silica and largely crystalline hafnia", "design": {"dopant": "Sc", "codopant": null, "share": 50, "cations": 12}, "added_cations_1e14_per_cm2": {"Sc": 10.88}, "method": "Learned potentials made this structure. NEP89 quenched the two films, and PET-MAD relaxed them, and then, with every mass set to 25 u, melted the middle of the stack at 5000 K, held it at 3200 K for 4.5 ps, cooled it to 1400 K in 9 ps and then to 100 K, and relaxed it. r²SCAN at 500 eV (PAW, Γ point, dipole correction) then relaxed it for up to 12 steps, towards 0.12 eV/Å. Atoms tagged 0 stayed where the potentials put them, and those tagged 2 moved as one body. The undoped stacks' and crystalline oxides' values were calculated beforehand in the DFT code, with the same PAW files. A threshold shift is the vacuum step of a blank, which is the same stack with a layer of HfO₂, less this stack's. The blank's layer has as many cations as this one. What HSE06 adds to the blank is taken from a blank with eight. No cell was tested for whether bonds still join the silica to the hafnia.", "check_against_measurements": "At this dose the method failed its check. With La, Al and Y, mean shifts from the blank were 0.37 V off, where predicting no shift gives 0.29, though the three came out in the measured order. From the stack with no layer, which wasn't the check's zero, they were 0.20 V off. The measured values were interpolated or scaled from other doses, and the other elements and quantities are unchecked at this one. Measured with Sc alone, in other stacks: −0.05 V for a whole film of its oxide, with fixed charge taken out (Adachi et al., ECS Transactions 11(4), 157, 2007).", "limits": "There is no silicon channel, gate metal or fixed charge, and the layer was put at the interface by hand. The potentials have no explicit long-range electrostatics. PET-MAD's energies favour large dipoles more than r²SCAN's do, so it probably exaggerates differences between layers. The slab's free faces can set its gap. The melt's height is fixed by an assumed volume for each oxide, which the added thickness mostly repeats.", "note": "This is one small glass. Its step scatters from glass to glass by 0.6 to 1.2 V, depending on the layer, so only the mean of many is a prediction. A state's shares are as the DFT code divides it among the atoms, and another division would give other shares.", "zero_of_the_shifts": "The blank only adds HfO₂ to HfO₂, which should shift nothing, yet its vacuum step lies 0.41 ± 0.05 V from that of the stack with no layer, for an unknown cause. So the zero of these shifts is unsure by about that much, and those from the blank were mostly more negative than the measured ones. This layer's mean shift is negative from the blank and positive from the stack with no layer, so the calculation doesn't show which way it moves a threshold.", "threshold_shift_of_all_cells_V": {"mean": -0.152, "standard_error": 0.078, "cells": 127, "mean_from_the_stack_with_no_layer": 0.263}, "r2SCAN": {"vacuum_step_hafnia_less_silica_eV": -1.054, "slab_gap_eV": 4.243, "highest_filled_state_shares": {"O": 0.95, "Si": 0.0, "Hf": 0.02, "Sc": 0.03}, "lowest_empty_state_shares": {"O": 0.32, "Si": 0.0, "Hf": 0.21, "Sc": 0.47}, "threshold_shift_V": -0.66, "largest_force_left_eV_per_angstrom": 0.05, "dopants": {"Sc": {"effective_coordination_number": 4.81, "oxygen_bond_angstrom": 2.068, "share_of_its_oxygens_on_Si": 0.47, "share_of_its_oxygens_on_Hf": 0.32}}, "Si_O_Si_bridges": 41, "oxygens_on_one_Si": 14, "O_O_bonds": 0}, "structure_from_the_learned_potentials": {"cell_angstrom": [10.5, 10.5, 30.0], "elements": "O Si Si O O Si Si O O Si O O O O O O Si Si O O O O O Si O O O O O Si O O Si Si Si O O O O O Si O Si O O Si O Si O O O O O O Si Si Si O Si O Si O O O O O Si Si Si O O O O O O O Hf O O Hf Hf O Hf O Hf O O Hf O O O Hf O O Hf O Hf O O Hf O O O O Hf O O O Hf Hf O O O Hf O Hf O Hf O O O Hf O Hf O Hf O O O Hf O O Hf O O Hf O Hf O O O Hf O O O O Sc O Sc O Sc O O O Sc O Sc O O Sc O O O O Sc O O Sc Sc Sc Sc O Sc O", "tags": "011101101001001000001100111100000101100011010011010001100011010011011000122121121211212112122221111211222212211222212111211221121211122122112122111111111111111111111111111111", "positions_angstrom": [[3.617, 1.126, 7.578], [9.873, 1.645, 12.009], [3.603, 0.242, 10.898], [7.865, 0.257, 10.453], [2.63, 7.328, 5.752], [4.925, 1.484, 13.115], [2.059, 1.016, 13.227], [6.095, 4.151, 5.989], [7.862, 0.322, 14.861], [1.507, 3.139, 6.374], [9.418, 0.23, 6.205], [1.745, 8.125, 10.135], [2.141, 4.634, 6.135], [0.182, 6.115, 6.197], [6.254, 3.02, 10.339], [10.441, 2.784, 6.042], [6.279, 2.517, 6.179], [1.749, 6.162, 6.528], [7.219, 9.412, 7.057], [8.988, 1.961, 8.128], [0.829, 1.898, 12.67], [6.016, 2.666, 13.212], [2.459, 2.173, 5.478], [8.832, 9.543, 7.158], [2.555, 10.413, 12.112], [4.011, 9.346, 10.213], [0.58, 8.587, 12.516], [0.069, 6.393, 11.096], [9.32, 8.074, 6.762], [2.61, 7.685, 8.847], [4.846, 8.746, 6.518], [6.202, 2.205, 7.778], [6.778, 5.261, 6.979], [8.264, 9.702, 11.644], [9.443, 6.507, 7.133], [8.784, 2.73, 12.431], [6.196, 8.776, 15.494], [1.699, 2.822, 7.969], [9.465, 6.393, 8.765], [7.808, 2.2, 5.727], [7.73, 5.907, 15.55], [5.285, 7.413, 11.564], [3.26, 8.761, 6.295], [6.071, 5.97, 15.825], [5.09, 1.649, 5.462], [9.194, 1.832, 6.504], [7.188, 9.249, 12.851], [1.178, 7.5, 11.521], [9.324, 9.931, 8.657], [8.043, 5.7, 11.054], [3.969, 6.852, 9.161], [2.619, 8.9, 7.773], [6.53, 4.688, 8.479], [10.089, 1.505, 10.395], [6.625, 9.858, 14.412], [3.077, 2.262, 8.605], [6.088, 8.315, 7.424], [6.265, 6.781, 6.934], [9.167, 6.643, 10.359], [2.923, 1.402, 9.979], [3.602, 1.123, 5.947], [4.91, 0.879, 11.606], [8.343, 5.433, 6.634], [1.749, 6.509, 8.135], [1.586, 0.094, 14.488], [8.563, 8.166, 11.011], [5.746, 3.326, 8.856], [9.021, 0.86, 9.367], [4.853, 7.932, 10.117], [5.972, 8.356, 9.057], [3.092, 10.142, 5.445], [4.138, 3.494, 8.705], [2.289, 2.577, 17.033], [0.444, 7.894, 22.532], [0.492, 9.645, 24.487], [5.319, 0.264, 14.1], [1.858, 9.643, 23.012], [4.336, 9.589, 20.584], [9.54, 9.624, 20.744], [7.107, 2.636, 23.03], [0.206, 7.893, 20.458], [5.696, 0.891, 22.542], [8.22, 2.74, 19.186], [4.311, 2.614, 20.64], [9.699, 4.387, 24.122], [1.542, 7.82, 18.866], [8.551, 9.641, 24.552], [0.277, 4.435, 20.401], [1.831, 4.456, 19.012], [8.218, 4.386, 22.744], [6.876, 2.629, 20.821], [7.107, 6.137, 23.03], [3.294, 9.641, 24.546], [8.553, 6.14, 24.552], [1.858, 2.642, 23.009], [6.862, 9.608, 20.882], [5.522, 7.846, 20.33], [4.438, 3.666, 18.365], [3.826, 4.82, 14.496], [7.11, 9.638, 23.026], [1.611, 9.628, 20.78], [9.199, 0.919, 19.007], [5.737, 2.636, 24.503], [5.692, 4.386, 22.544], [1.857, 6.143, 23.012], [2.973, 7.894, 22.728], [9.57, 6.181, 20.51], [8.222, 7.888, 22.739], [9.697, 7.889, 24.122], [5.532, 4.316, 20.383], [6.829, 6.157, 20.857], [5.693, 7.882, 22.543], [8.552, 2.636, 24.555], [9.699, 0.89, 24.121], [5.738, 6.135, 24.503], [2.862, 9.654, 19.048], [0.442, 4.392, 22.53], [5.385, 0.824, 20.467], [7.598, 2.434, 17.197], [5.024, 2.841, 15.87], [0.494, 2.642, 24.488], [2.792, 2.582, 19.142], [9.993, 10.046, 16.814], [4.44, 4.39, 24.124], [5.737, 9.639, 24.493], [2.846, 6.252, 18.995], [1.592, 6.211, 20.876], [2.976, 0.891, 22.726], [9.627, 2.704, 20.722], [4.44, 7.89, 24.124], [4.365, 6.024, 20.274], [6.922, 7.909, 18.884], [0.146, 0.919, 20.469], [2.972, 4.395, 22.728], [0.493, 6.14, 24.488], [8.135, 9.666, 19.27], [0.446, 0.896, 22.53], [4.442, 0.889, 24.123], [4.061, 0.892, 18.706], [1.601, 2.62, 20.858], [8.224, 0.889, 22.736], [8.187, 6.127, 18.965], [3.295, 2.642, 24.539], [3.295, 6.144, 24.543], [6.645, 0.754, 18.895], [3.382, 1.928, 13.501], [1.917, 8.505, 14.008], [0.393, 8.237, 15.181], [9.86, 10.128, 14.837], [3.74, 7.695, 14.601], [7.175, 3.815, 11.812], [9.461, 8.065, 18.736], [4.165, 8.028, 18.59], [8.486, 6.235, 16.932], [8.379, 2.344, 15.396], [6.047, 5.319, 12.864], [3.44, 4.08, 16.391], [10.177, 1.646, 15.411], [3.321, 6.005, 17.071], [5.739, 4.2, 14.586], [2.373, 6.853, 12.413], [1.449, 0.925, 18.889], [6.911, 4.456, 18.937], [8.066, 6.816, 14.248], [4.076, 6.297, 13.194], [9.374, 0.097, 12.504], [9.446, 4.344, 18.821], [4.79, 7.474, 16.29], [5.596, 2.109, 17.542], [1.172, 0.923, 16.73], [0.41, 8.39, 17.134], [2.144, 9.628, 17.119], [7.183, 6.962, 12.502], [7.831, 4.31, 15.051]]}, "structure_after_r2SCAN": {"cell_angstrom": [10.5, 10.5, 30.0], "elements": "O Si Si O O Si Si O O Si O O O O O O Si Si O O O O O Si O O O O O Si O O Si Si Si O O O O O Si O Si O O Si O Si O O O O O O Si Si Si O Si O Si O O O O O Si Si Si O O O O O O O Hf O O Hf Hf O Hf O Hf O O Hf O O O Hf O O Hf O Hf O O Hf O O O O Hf O O O Hf Hf O O O Hf O Hf O Hf O O O Hf O Hf O Hf O O O Hf O O Hf O O Hf O Hf O O O Hf O O O O Sc O Sc O Sc O O O Sc O Sc O O Sc O O O O Sc O O Sc Sc Sc Sc O Sc O", "tags": "011101101001001000001100111100000101100011010011010001100011010011011000122121121211212112122221111211222212211222212111211221121211122122112122111111111111111111111111111111", "positions_angstrom": [[3.617, 1.126, 7.578], [9.947, 1.581, 11.988], [3.655, 0.23, 10.854], [7.858, 0.269, 10.422], [2.63, 7.328, 5.752], [5.022, 1.452, 13.051], [2.157, 0.969, 13.176], [6.095, 4.151, 5.989], [8.003, 0.213, 14.725], [1.507, 3.139, 6.374], [9.418, 0.23, 6.205], [1.717, 8.146, 10.102], [2.141, 4.634, 6.135], [0.182, 6.115, 6.197], [6.291, 3.016, 10.324], [10.441, 2.784, 6.042], [6.279, 2.517, 6.179], [1.749, 6.162, 6.528], [7.219, 9.412, 7.057], [8.988, 1.961, 8.128], [0.925, 1.825, 12.593], [6.13, 2.616, 13.118], [2.459, 2.173, 5.478], [8.832, 9.543, 7.158], [2.647, 10.352, 12.081], [4.01, 9.331, 10.157], [0.645, 8.611, 12.504], [0.098, 6.391, 11.102], [9.32, 8.074, 6.762], [2.61, 7.685, 8.847], [4.846, 8.746, 6.518], [6.202, 2.205, 7.778], [6.778, 5.261, 6.979], [8.293, 9.677, 11.563], [9.443, 6.507, 7.133], [8.87, 2.633, 12.523], [6.32, 8.703, 15.363], [1.699, 2.822, 7.969], [9.465, 6.393, 8.765], [7.808, 2.2, 5.727], [7.912, 5.849, 15.36], [5.307, 7.399, 11.526], [3.26, 8.761, 6.295], [6.265, 5.898, 15.693], [5.09, 1.649, 5.462], [9.194, 1.832, 6.504], [7.212, 9.219, 12.738], [1.196, 7.514, 11.501], [9.324, 9.931, 8.657], [8.101, 5.662, 11.022], [3.969, 6.852, 9.161], [2.619, 8.9, 7.773], [6.53, 4.688, 8.479], [10.092, 1.528, 10.367], [6.723, 9.807, 14.306], [3.077, 2.262, 8.605], [6.088, 8.315, 7.424], [6.265, 6.781, 6.934], [9.208, 6.628, 10.347], [2.942, 1.402, 9.979], [3.602, 1.123, 5.947], [4.981, 0.842, 11.542], [8.343, 5.433, 6.634], [1.749, 6.509, 8.135], [1.716, 0.028, 14.425], [8.596, 8.15, 10.933], [5.746, 3.326, 8.856], [9.02, 0.865, 9.355], [4.853, 7.926, 10.099], [5.972, 8.356, 9.057], [3.092, 10.142, 5.445], [4.138, 3.494, 8.705], [2.474, 2.427, 16.824], [0.801, 7.773, 22.256], [0.849, 9.525, 24.211], [5.425, 0.238, 14.039], [2.215, 9.523, 22.736], [4.662, 9.465, 20.304], [9.864, 9.522, 20.439], [7.464, 2.516, 22.754], [0.518, 7.775, 20.213], [6.053, 0.771, 22.266], [8.534, 2.651, 18.876], [4.637, 2.474, 20.387], [10.056, 4.267, 23.846], [1.855, 7.699, 18.641], [8.908, 9.52, 24.276], [0.591, 4.317, 20.132], [2.144, 4.331, 18.751], [8.575, 4.266, 22.468], [7.207, 2.494, 20.522], [7.464, 6.017, 22.754], [3.651, 9.521, 24.27], [8.91, 6.02, 24.276], [2.215, 2.522, 22.733], [7.208, 9.504, 20.596], [5.864, 7.738, 20.062], [4.704, 3.567, 18.132], [3.942, 4.727, 14.347], [7.467, 9.518, 22.75], [1.942, 9.498, 20.532], [9.517, 0.842, 18.719], [6.094, 2.516, 24.226], [6.048, 4.266, 22.268], [2.214, 6.023, 22.736], [3.33, 7.773, 22.452], [9.904, 6.046, 20.282], [8.578, 7.768, 22.462], [10.054, 7.769, 23.846], [5.84, 4.175, 20.115], [7.185, 6.062, 20.576], [6.05, 7.762, 22.267], [8.909, 2.516, 24.279], [10.056, 0.77, 23.845], [6.095, 6.015, 24.227], [3.154, 9.54, 18.796], [0.798, 4.272, 22.254], [5.727, 0.688, 20.19], [7.827, 2.366, 16.902], [5.161, 2.745, 15.672], [0.851, 2.522, 24.212], [3.09, 2.442, 18.905], [10.166, 9.848, 16.65], [4.797, 4.27, 23.848], [6.093, 9.519, 24.217], [3.154, 6.135, 18.794], [1.932, 6.085, 20.614], [3.332, 0.771, 22.45], [9.938, 2.608, 20.442], [4.797, 7.769, 23.848], [4.716, 5.91, 20.019], [7.224, 7.81, 18.602], [0.437, 0.816, 20.215], [3.328, 4.275, 22.452], [0.85, 6.02, 24.212], [8.467, 9.564, 18.949], [0.803, 0.776, 22.254], [4.798, 0.769, 23.846], [4.362, 0.775, 18.439], [1.922, 2.5, 20.599], [8.581, 0.769, 22.459], [8.496, 6.023, 18.746], [3.652, 2.522, 24.263], [3.652, 6.023, 24.267], [6.95, 0.599, 18.587], [3.474, 1.887, 13.432], [2.132, 8.461, 13.906], [0.603, 8.072, 15.02], [9.999, 9.94, 14.684], [3.913, 7.599, 14.445], [7.274, 3.785, 11.782], [9.758, 7.891, 18.518], [4.465, 7.9, 18.321], [8.736, 6.132, 16.703], [8.564, 2.273, 15.055], [6.116, 5.274, 12.746], [3.568, 3.971, 16.219], [10.304, 1.493, 15.239], [3.513, 5.909, 16.852], [5.876, 4.169, 14.489], [2.43, 6.856, 12.322], [1.754, 0.777, 18.668], [7.21, 4.346, 18.677], [8.198, 6.819, 14.088], [4.141, 6.196, 13.052], [9.443, 0.026, 12.402], [9.764, 4.247, 18.54], [4.954, 7.386, 16.164], [5.857, 1.992, 17.279], [1.324, 0.794, 16.544], [0.679, 8.219, 16.94], [2.378, 9.499, 16.882], [7.212, 6.947, 12.413], [7.992, 4.282, 14.793]]}, "run_times": ["melt and quench of 2 cells with the learned potential PET-MAD, 64 runs (174 atoms): 2,165 to 7,647 s each on 4 vCPUs (AMD EPYC, Intel Xeon).", "r²SCAN relaxation, 128 runs (174 atoms): 92 to 1,336 s each on 16 vCPUs (AMD EPYC, Intel Xeon).", "HSE06 single point, 4 runs (174 atoms): 486 to 856 s each on 16 vCPUs (AMD EPYC, Intel Xeon)."]}